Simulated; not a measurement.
{"material": "amorphous Ge₄₆Ga₁₂Sb₁₁Se₃₁", "nominal_atomic_percent": {"Ga": 12.0, "Ge": 46.0, "Sb": 11.0, "Se": 31.0}, "how_its_cells_were_made": "A learned potential (a NEP) cooled 6 melts of about 100 atoms (starting temperature 1200 K) at 0.7 K/ps, under 0.3 GPa, and another, PET-MAD, annealed them. VASP, in r²SCAN+rVV10 without spin, then relaxed each glass's atoms and volume at 0 K. The melts were cooled under a load, which was chosen to bring six trial glasses near their measured densities. So fast a quench leaves more disorder than a real glass has, and the composition may really crystallise or unmix.", "cells": 6, "density": {"method": "The volume that VASP's r²SCAN+rVV10 gave after the learned potential's quench.", "known_error": "It was about 4% under the measured density in 32 chalcogenide glasses and films.", "g_per_cm3": 5.1}, "thermal_conductivity": {"method": "Calculated by the harmonic theory of Allen and Feldman, in r²SCAN+rVV10 without spin, by our plane-wave PAW DFT code. That relaxed each cell's atoms again at its volume, to 0.003 eV/Å, and found its force constants by perturbation theory, at 420 eV and Γ. They were interpolated to 4×4×4 wavevectors, with the long-ranged forces of the Born charges. Those forces are left out in cells 1, 4, 5 and 6, where the filled and empty levels at that k-point, which may be a defect's, lie within 0.5 eV, and the levels there are smeared by 0.05 eV. A mode's diffusivity sums its couplings to the others by the heat flux, and we gave that sum's delta function a Gaussian's standard deviation of 0.47 to 0.49 meV, which is four spacings of the lower half of the modes. The modes have Bose–Einstein statistics, and the structure is frozen at every temperature. Anharmonicity, the long free paths of sound waves, any electrons' heat and a film's interfaces are left out.", "known_error": "It usually reads low, and it failed its check on changes. For about 35 chalcogenide glasses and films at room temperature, it gave a median of about 0.75 of the measured value, and 0.6 to 1.15 for eight in ten. Most bulk selenides read about 0.7, as did Ge₂Sb₂Te₅, the best-measured film, while one laboratory's films and two Te-rich glasses mostly read high. It followed the changes among bulk Ge–Ga–Se glasses, but among like tellurides it did worse than assuming none. Other temperatures are unchecked, and many such glasses soften or crystallise below 600 K.", "numerical_tests": "In tests on about ten chalcogenide cells, another k-point moved the value at 300 K by up to 4%, and the recommended 500 eV by about 1% at most. Leaving out the Born charges' forces lowered it by 2 to 6%. VASP's force constants, with our own sum, gave 7% more in one cell. Twice the atoms moved GeSe₂'s by −1 ± 3%.", "at_300_k_w_per_m_k": 0.231, "its_standard_error_over_the_cells": 0.004, "by_cell_at_300_k_w_per_m_k": {"1": 0.226, "2": 0.226, "3": 0.237, "4": 0.244, "5": 0.234, "6": 0.218}, "thermal_diffusivity_at_300_k_mm2_per_s": 0.152, "by_temperature_w_per_m_k": {"100 K": 0.201, "150 K": 0.218, "200 K": 0.225, "250 K": 0.229, "300 K": 0.231, "400 K": 0.233, "500 K": 0.234, "600 K": 0.234}}, "minimum_thermal_conductivity": {"method": "Cahill and Pohl's formula, for comparison, with the speeds of sound from Voigt's averages of VASP's r²SCAN+rVV10 elastic constants. For those a learned potential proposed how the ions follow a strain.", "known_error": "It reads high. For about 35 chalcogenides, the value at 300 K was a median 1.3 times the measured one, and 1.1 to 2.1 for eight in ten. Such cells' Young's moduli average about 14% under the measured ones, so the speeds are probably a little low.", "longitudinal_and_transverse_speeds_km_per_s": [3.36, 1.94], "at_300_k_w_per_m_k": 0.44, "at_high_temperature_w_per_m_k": 0.46}, "thermodynamics": {"method": "Our harmonic sums over the same r²SCAN+rVV10 modes of our DFT code, at constant volume.", "known_error": "They weren't checked against measurements. They leave out anharmonicity, expansion, the glass transition and the configurational entropy.", "heat_capacity_j_per_g_k": {"100 K": 0.213, "150 K": 0.258, "200 K": 0.279, "250 K": 0.29, "300 K": 0.297, "400 K": 0.304, "500 K": 0.307, "600 K": 0.309}, "vibrational_entropy_at_300_k_j_per_k_and_mole_of_atoms": 38.3, "zero_point_energy_mev_per_atom": 27.8}, "vibrations": {"method": "Our sums over the same harmonic r²SCAN+rVV10 modes and Allen–Feldman diffusivities of our DFT code, with the cells pooled. A participation ratio is 1 where all atoms share a mode's energy equally.", "known_error": "They weren't checked against measurements. In four cells of various glasses, VASP's wavenumbers agreed within about 5 cm⁻¹ (root mean square). So small a cell describes the lowest band poorly, and overstates a localised mode's participation ratio.", "columns": ["per cent of the modes", "their mean diffusivity in mm²/s", "per cent of the conductivity at 300 K", "their mean participation ratio at Γ", "per cent of the infrared intensity at Γ, by the Born charges of cells 2 and 3"], "by_wavenumber_per_cm": {"0 to 20": [0.5, 1.387, 5.2, 0.14, 0.0], "20 to 40": [4.5, 0.436, 13.5, 0.38, 1.7], "40 to 60": [9.4, 0.296, 19.2, 0.47, 2.9], "60 to 80": [12.2, 0.25, 20.9, 0.53, 4.5], "80 to 100": [10.9, 0.196, 14.6, 0.51, 4.7], "100 to 120": [6.8, 0.132, 6.1, 0.4, 4.1], "120 to 140": [4.4, 0.119, 3.5, 0.33, 5.3], "140 to 160": [5.4, 0.104, 3.7, 0.3, 8.9], "160 to 180": [6.5, 0.08, 3.4, 0.29, 9.0], "180 to 200": [6.9, 0.066, 2.9, 0.29, 10.2], "200 to 220": [7.5, 0.05, 2.4, 0.25, 11.9], "220 to 240": [7.3, 0.041, 1.9, 0.23, 12.6], "240 to 260": [7.4, 0.033, 1.5, 0.19, 11.2], "260 to 280": [6.6, 0.025, 1.0, 0.15, 9.1], "280 to 300": [3.4, 0.012, 0.2, 0.08, 3.6], "300 to 320": [0.4, 0.001, 0.0, 0.03, 0.2]}}, "run_times": ["r²SCAN+rVV10 relaxation, perturbation theory and Allen–Feldman sums in our DFT code, 4 runs (97 to 103 atoms): 2,661 to 3,830 s each on 16 vCPUs (AMD EPYC).", "r²SCAN+rVV10 relaxation, perturbation theory with a field and Allen–Feldman sums in our DFT code, 2 runs (97 to 103 atoms): 2,887 to 3,239 s each on 16 vCPUs (AMD EPYC)."]}